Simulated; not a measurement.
{"formula": "KHg(CN)2Cl·H2O", "space_group": "Pnma", "property": "Bader charges", "method": {"name": "r²SCAN+rVV10, with Bader's analysis of the density", "program": "our DFT code", "known_error": "In our tests on over 100 crystals, our DFT code's and VASP's mean charges of an element differed by 0.01 e in the median, and by about 0.3 e at most, in perchlorates, where our DFT code's match a calculation with all the electrons."}, "notes": ["A Bader charge is not an oxidation state: in a salt it's usually smaller, and in an alloy it also counts how the atoms share the space.", "Our own script averages the atoms' charges, and gives any maximum of the density on a bond between two like atoms of a non-metal or metalloid to those atoms.", "The values leave out spin–orbit coupling.", "The remaining notes are on the crystal's structure and ground state.", "The gap in r²SCAN+rVV10 is typically 20 to 30% too narrow, by our tests.", "With spin–orbit coupling a gap in r²SCAN+rVV10 is usually too narrow, so it needn't be nearer the real one than the gap without."], "structure": {"cell": {"a": 8.884, "b": 4.156, "c": 18.402}, "sites": [["K", "4c", 0.2162, 0.25, 0.0192], ["Hg", "4c", 0.0199, 0.25, 0.746], ["C", "4c", 0.0468, 0.25, 0.6357], ["C", "4c", 0.4888, 0.25, 0.6441], ["O", "4c", 0.2249, 0.25, 0.4286], ["N", "4c", 0.0635, 0.25, 0.5733], ["N", "4c", 0.4675, 0.25, 0.582], ["H", "4c", 0.1172, 0.25, 0.4349], ["H", "4c", 0.239, 0.25, 0.376], ["Cl", "4c", 0.2343, 0.25, 0.2573]], "relaxed_in": "r²SCAN+rVV10", "starting_structure": "a calculated one from the Materials Cloud three-dimensional crystals database, as copied in the data set Massive Atomic Diversity"}, "values": {"mean_charges_e": {"K": 0.89, "Hg": 0.87, "C": 0.89, "O": -1.22, "N": -1.41, "H": 0.59, "Cl": -0.69}, "mean_basin_volumes_Å3": {"K": 20.6, "Hg": 22.4, "C": 12.9, "O": 19.3, "N": 22.4, "H": 2.5, "Cl": 31.5}}, "ground_state": {"method": "r²SCAN+rVV10", "program": "our DFT code", "energy_above_hull_meV_per_atom": 298, "magnetic_order": "none"}, "run_times": {"this_property": ["Our DFT code, r²SCAN+rVV10 single point with Bader charges (40 atoms, 72 k-points): 30 s on 16 vCPUs (AMD EPYC)."]}}